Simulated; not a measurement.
{"material": "amorphous Ti₉₀Bi₁₀ oxide", "nominal_atomic_percent": {"Bi": 3.39, "O": 66.1, "Ti": 30.51}, "how_its_cells_were_made": "The learned potential PET-MAD-S 1.6 cooled 6 melts of about 100 atoms (starting temperature 2700 to 3500 K) at 60 to 77 K/ps, with its pressure corrected to DFT's, to 45% of their starting temperature, and then to 300 K in a few ps. VASP, in r²SCAN+rVV10 without spin, then relaxed each glass's atoms and volume at 0 K. Springs kept the hot anions from pairing. So fast a quench leaves more disorder than a real glass has, and the composition may really crystallise or unmix.", "cell": "Number 2 of 6. One cell's values scatter about the glass's.", "atoms_in_the_cell": {"Bi": 2, "O": 65, "Ti": 31}, "structure": {"method": "A learned potential's quench, last relaxed in r²SCAN+rVV10 by our DFT code.", "cubic_cell_side_angstrom": 10.409, "positions_angstrom": {"Bi": [[2.8, 0.27, 8.09], [7.81, 4.03, 2.33]], "O": [[3.31, 2.97, 3.0], [10.27, 4.22, 8.46], [5.78, 5.31, 6.5], [4.17, 6.36, 7.98], [1.03, 1.7, 5.55], [2.99, 2.2, 0.62], [8.06, 2.69, 9.3], [9.99, 10.3, 4.14], [3.51, 4.0, 6.66], [5.14, 9.91, 9.83], [1.92, 2.45, 8.3], [1.8, 3.75, 4.56], [4.01, 6.86, 0.03], [9.82, 7.39, 7.59], [4.47, 4.92, 4.54], [2.29, 8.48, 9.1], [7.15, 4.6, 4.54], [1.94, 6.28, 7.34], [5.84, 2.02, 0.29], [3.53, 6.88, 2.77], [2.32, 9.93, 0.79], [0.11, 7.74, 4.77], [9.16, 2.71, 6.45], [7.13, 1.84, 5.0], [8.97, 6.04, 2.44], [4.67, 2.17, 4.99], [10.29, 9.6, 9.58], [5.27, 4.06, 9.11], [6.24, 6.73, 3.11], [0.01, 4.4, 0.7], [4.66, 7.35, 5.45], [10.23, 0.23, 1.54], [8.52, 9.98, 6.08], [4.26, 4.68, 1.67], [2.2, 6.23, 4.95], [0.57, 1.86, 10.4], [10.12, 5.01, 5.76], [5.5, 9.9, 4.59], [1.07, 6.75, 10.27], [7.72, 10.4, 0.11], [8.38, 8.52, 2.93], [6.76, 3.06, 7.14], [6.37, 7.36, 8.87], [7.81, 5.43, 8.25], [8.67, 2.13, 1.3], [4.4, 1.81, 8.29], [6.64, 0.65, 7.87], [3.05, 0.4, 5.84], [1.38, 5.56, 2.67], [7.98, 8.91, 8.31], [0.81, 7.97, 2.0], [2.52, 8.91, 4.39], [9.52, 2.7, 3.63], [2.5, 4.63, 9.53], [1.97, 0.92, 3.34], [0.86, 9.64, 6.74], [4.8, 0.72, 2.18], [6.15, 8.44, 1.33], [8.84, 7.26, 0.16], [7.3, 0.43, 2.71], [5.95, 2.9, 2.86], [4.58, 9.28, 7.3], [9.28, 0.87, 8.17], [7.67, 7.43, 5.4], [6.65, 5.78, 0.91]], "Ti": [[1.2, 10.23, 4.99], [8.36, 7.18, 8.81], [2.65, 6.68, 9.17], [3.61, 5.84, 6.2], [1.91, 7.41, 3.4], [6.11, 2.24, 8.91], [2.76, 2.13, 4.62], [7.68, 7.28, 1.7], [0.03, 3.23, 5.12], [9.2, 1.02, 10.2], [4.55, 2.75, 1.5], [0.13, 6.03, 1.42], [9.09, 1.0, 2.72], [4.18, 9.17, 5.43], [6.03, 9.28, 8.45], [8.62, 3.76, 7.94], [6.31, 6.39, 4.84], [0.49, 6.52, 6.22], [8.88, 8.62, 4.61], [5.93, 3.54, 5.45], [5.85, 1.13, 3.69], [5.84, 5.64, 8.33], [4.95, 6.44, 1.48], [1.09, 8.67, 0.18], [6.11, 10.24, 1.03], [0.96, 3.56, 9.72], [9.7, 9.57, 7.75], [3.07, 4.8, 3.32], [1.74, 1.06, 1.41], [3.43, 3.45, 8.35], [7.89, 1.23, 6.58]]}}, "density": {"method": "The volume that VASP's r²SCAN+rVV10 gave after the learned potential's quench.", "known_error": "It was 4% from the measured density (root mean square) in 45 oxide glasses and dense films.", "g_per_cm3": 4.33}, "thermal_conductivity": {"method": "Calculated by the harmonic theory of Allen and Feldman, in r²SCAN+rVV10 without spin, by our plane-wave PAW DFT code. That relaxed the cell's atoms again at its volume, to 0.003 eV/Å, and found its force constants by perturbation theory, at 500 eV and Γ. They were interpolated to 4×4×4 wavevectors, with the long-ranged forces of the Born charges. A mode's diffusivity sums its couplings to the others by the heat flux, and we gave that sum's delta function a Gaussian's standard deviation of 1.2 meV, which is four spacings of the lower half of the modes. The modes have Bose–Einstein statistics, and the structure is frozen at every temperature. Anharmonicity, the long free paths of sound waves, any electrons' heat and a film's interfaces are left out.", "known_error": "It usually reads low, and it failed its check on films. For about 55 bulk oxide glasses at room temperature, it gave a median 0.8 of the measured value, and 0.65 to 1.1 for eight in ten. About a quarter of those were measured as diffusivities, which we multiplied by our own heat capacities. For 19 oxide and nitride films the median was 0.8 too, but that range was 0.5 to 1.6, and it predicted the changes between one laboratory's films no better than assuming none. In–Zn and In–Ga–Zn oxides read 0.45 to 0.75, and no oxide of Hf or Zr could be checked. Other temperatures are nearly unchecked, and the cold values can be much lower still, as Si₃N₄'s was at 100 K.", "at_300_k_w_per_m_k": 1.14, "along_x_y_and_z_at_300_k_w_per_m_k": [1.14, 1.14, 1.14], "by_temperature_w_per_m_k": {"100 K": 0.494, "150 K": 0.74, "200 K": 0.919, "250 K": 1.05, "300 K": 1.14, "400 K": 1.25, "500 K": 1.32, "600 K": 1.36}}, "dielectric_response": {"method": "Perturbation theory in r²SCAN+rVV10 by our DFT code, on a shifted 2×2×2 mesh, with the ions' part from the harmonic modes at Γ. One soft mode can dominate that part in a cell.", "known_error": "These weren't themselves checked against measurements. In 356 oxide cells both constants were a median 2% above those of a method in VASP, whose static constant erred by about 25% against measured oxides. That one was 1.6 to 1.8 times too high for five of nine films with much La or Zr, and only 0.4 to 0.6 of the four highest measured constants, those of Nb₂O₅, SrTa₂O₆, LaLuO₃ and a bismuth borate.", "electronic_dielectric_constant": 5.73, "static_dielectric_constant": 34.1, "mean_born_charges_e": {"Bi": 4.99, "O": -2.72, "Ti": 5.38}}, "run_times": ["r²SCAN+rVV10 relaxation, perturbation theory with a field and Allen–Feldman sums in our DFT code (98 atoms): 503 s on 16 vCPUs (AMD EPYC)."]}